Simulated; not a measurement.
{"series": "Core levels after a step on several surfaces: first Zr(NEtMe)₄ binds at X–H and loses NEtMe as HNEtMe; and in this step NH₃ replaces the grafted group's NEtMe with NH₂, releasing HNEtMe", "what_changes": "the surface", "about": "These values are gathered from the members' own records, and the series may have further members that aren't given here. A pair of members is compared in the methods that have both. The methods disagree on it if two put it in opposite orders, each by more than any stated margin, and it's otherwise too close to tell if one is within that margin. Signs are counted likewise. A percentage is null where the mean size is within the margin. Agreement between methods doesn't show that they're right.", "quantities": [{"quantity": "Zr 3d5/2 binding energy from the clean face's vacuum level, in eV", "methods_and_checks": ["Plane-wave PAW DFT in VASP 6.6.1, as the difference of total energies with and without a core hole, corrected on a surface for the hole's periodic images. Each functional takes the same structure, which r²SCAN+rVV10 in our DFT code relaxed, mostly from a learned potential's proposal. Each element's binding energies are tied to one measured line, so the functionals' agreement on their size shows little, and it's their changes between members that test them. The runs have a frozen core, and on our test molecules r²SCAN's 2p shifts of Al, Si, P and S were on average 6 to 7% larger than all-electron PySCF's, by up to 0.6 eV, and some metals' were off by as large a share or more. A small shift whose initial- and final-state parts nearly cancel can be off by a larger one. A member with unlike atoms of an element gives the sort that its note names. Unless the quantity names an element, that atom can be of another element from one member to the next, as the one that binds comes first. Outside metals each face has its own zero, its vacuum level, so a change of binding energy between faces includes that of their potentials, and spectra wouldn't show it as it stands. Members can differ in their site and coverage, and their own records have the known errors."], "members": [{"member": "α-cristobalite SiO₂(101) with 4.9 single silanols per nm²", "note": "3d5/2 of Zr in C6H18N3Zr, bonded to 3 N, and to 2 O of the surface; its sort is unchecked against measurements", "r²SCAN": 186.2, "HSE06": 186.2, "PBEsol": 185.89}, {"member": "β-Si₃N₄(0001) with 6.0 NH₂ and 6.0 NH per nm²", "note": "3d5/2 of Zr in C6H18N3Zr, bonded to 3 N, and to 2 N of the surface; its sort is unchecked against measurements", "r²SCAN": 184.19, "HSE06": 184.16, "PBEsol": 183.87}], "agreement": {"margin": 0.1, "all methods": {"on_each_member's_sign": {"agree": 2, "disagree": 0}, "on_each_pair's_order": {"agree": 1, "disagree": 0}}, "HSE06 against r²SCAN": {"on_each_member's_sign": {"agree": 2, "disagree": 0}, "on_each_pair's_order": {"agree": 1, "disagree": 0}, "mean_difference": -0.015, "mean_absolute_difference_as_percent_of_the_mean_size": 0.0, "mean_absolute_difference_in_changes_between_members_as_percent_of_their_mean_size": 1.5}, "PBEsol against r²SCAN": {"on_each_member's_sign": {"agree": 2, "disagree": 0}, "on_each_pair's_order": {"agree": 1, "disagree": 0}, "mean_difference": -0.315, "mean_absolute_difference_as_percent_of_the_mean_size": 0.2, "mean_absolute_difference_in_changes_between_members_as_percent_of_their_mean_size": 0.5}}}, {"quantity": "N 1s binding energy from the clean face's vacuum level, in eV", "methods_and_checks": ["Plane-wave PAW DFT in VASP 6.6.1, as the difference of total energies with and without a core hole, corrected on a surface for the hole's periodic images. Each functional takes the same structure, which r²SCAN+rVV10 in our DFT code relaxed, mostly from a learned potential's proposal. Each element's binding energies are tied to one measured line, so the functionals' agreement on their size shows little, and it's their changes between members that test them. The runs have a frozen core, and on our test molecules r²SCAN's 2p shifts of Al, Si, P and S were on average 6 to 7% larger than all-electron PySCF's, by up to 0.6 eV, and some metals' were off by as large a share or more. A small shift whose initial- and final-state parts nearly cancel can be off by a larger one. A member with unlike atoms of an element gives the sort that its note names. Unless the quantity names an element, that atom can be of another element from one member to the next, as the one that binds comes first. Outside metals each face has its own zero, its vacuum level, so a change of binding energy between faces includes that of their potentials, and spectra wouldn't show it as it stands. Members can differ in their site and coverage, and their own records have the known errors."], "members": [{"member": "α-cristobalite SiO₂(101) with 4.9 single silanols per nm²", "note": "1s of N in C6H18N3Zr, bonded to 2 H and Zr; its sort is unchecked against measurements", "r²SCAN": 403.34, "HSE06": 403.36, "PBEsol": 403.38}, {"member": "β-Si₃N₄(0001) with 6.0 NH₂ and 6.0 NH per nm²", "note": "1s of N in C6H18N3Zr, bonded to 2 H and Zr; its sort is unchecked against measurements", "r²SCAN": 401.11, "HSE06": 401.12, "PBEsol": 401.18}], "agreement": {"margin": 0.1, "all methods": {"on_each_member's_sign": {"agree": 2, "disagree": 0}, "on_each_pair's_order": {"agree": 1, "disagree": 0}}, "HSE06 against r²SCAN": {"on_each_member's_sign": {"agree": 2, "disagree": 0}, "on_each_pair's_order": {"agree": 1, "disagree": 0}, "mean_difference": 0.015, "mean_absolute_difference_as_percent_of_the_mean_size": 0.0, "mean_absolute_difference_in_changes_between_members_as_percent_of_their_mean_size": 0.4}, "PBEsol against r²SCAN": {"on_each_member's_sign": {"agree": 2, "disagree": 0}, "on_each_pair's_order": {"agree": 1, "disagree": 0}, "mean_difference": 0.055, "mean_absolute_difference_as_percent_of_the_mean_size": 0.0, "mean_absolute_difference_in_changes_between_members_as_percent_of_their_mean_size": 1.3}}}, {"quantity": "C 1s binding energy from the clean face's vacuum level, in eV", "methods_and_checks": ["Plane-wave PAW DFT in VASP 6.6.1, as the difference of total energies with and without a core hole, corrected on a surface for the hole's periodic images. Each functional takes the same structure, which r²SCAN+rVV10 in our DFT code relaxed, mostly from a learned potential's proposal. Each element's binding energies are tied to one measured line, so the functionals' agreement on their size shows little, and it's their changes between members that test them. The runs have a frozen core, and on our test molecules r²SCAN's 2p shifts of Al, Si, P and S were on average 6 to 7% larger than all-electron PySCF's, by up to 0.6 eV, and some metals' were off by as large a share or more. A small shift whose initial- and final-state parts nearly cancel can be off by a larger one. A member with unlike atoms of an element gives the sort that its note names. Unless the quantity names an element, that atom can be of another element from one member to the next, as the one that binds comes first. Outside metals each face has its own zero, its vacuum level, so a change of binding energy between faces includes that of their potentials, and spectra wouldn't show it as it stands. Members can differ in their site and coverage, and their own records have the known errors."], "members": [{"member": "α-cristobalite SiO₂(101) with 4.9 single silanols per nm²", "note": "1s of C in C6H18N3Zr, bonded to 2 H, N and C; its sort is unchecked against measurements", "r²SCAN": 290.69, "HSE06": 290.73, "PBEsol": 290.7}, {"member": "β-Si₃N₄(0001) with 6.0 NH₂ and 6.0 NH per nm²", "note": "1s of C in C6H18N3Zr, bonded to 3 H and N; its sort is unchecked against measurements", "r²SCAN": 289.24, "HSE06": 289.22, "PBEsol": 289.24}], "agreement": {"margin": 0.1, "all methods": {"on_each_member's_sign": {"agree": 2, "disagree": 0}, "on_each_pair's_order": {"agree": 1, "disagree": 0}}, "HSE06 against r²SCAN": {"on_each_member's_sign": {"agree": 2, "disagree": 0}, "on_each_pair's_order": {"agree": 1, "disagree": 0}, "mean_difference": 0.01, "mean_absolute_difference_as_percent_of_the_mean_size": 0.0, "mean_absolute_difference_in_changes_between_members_as_percent_of_their_mean_size": 4.1}, "PBEsol against r²SCAN": {"on_each_member's_sign": {"agree": 2, "disagree": 0}, "on_each_pair's_order": {"agree": 1, "disagree": 0}, "mean_difference": 0.005, "mean_absolute_difference_as_percent_of_the_mean_size": 0.0, "mean_absolute_difference_in_changes_between_members_as_percent_of_their_mean_size": 0.7}}}, {"quantity": "shift from the substrate's own line, of a surface atom that the species has changed, in eV", "methods_and_checks": ["Plane-wave PAW DFT in VASP 6.6.1, as the difference of total energies with and without a core hole, corrected on a surface for the hole's periodic images. Each functional takes the same structure, which r²SCAN+rVV10 in our DFT code relaxed, mostly from a learned potential's proposal. Each element's binding energies are tied to one measured line, so the functionals' agreement on their size shows little, and it's their changes between members that test them. The runs have a frozen core, and on our test molecules r²SCAN's 2p shifts of Al, Si, P and S were on average 6 to 7% larger than all-electron PySCF's, by up to 0.6 eV, and some metals' were off by as large a share or more. A small shift whose initial- and final-state parts nearly cancel can be off by a larger one. A member with unlike atoms of an element gives the sort that its note names. Unless the quantity names an element, that atom can be of another element from one member to the next, as the one that binds comes first. Outside metals each face has its own zero, its vacuum level, so a change of binding energy between faces includes that of their potentials, and spectra wouldn't show it as it stands. Members can differ in their site and coverage, and their own records have the known errors."], "members": [{"member": "α-cristobalite SiO₂(101) with 4.9 single silanols per nm²", "note": "1s of surface O bonded to Si, and to Zr of the species; its sort is unchecked against measurements", "r²SCAN": -1.74, "HSE06": -1.73, "PBEsol": -1.67}, {"member": "β-Si₃N₄(0001) with 6.0 NH₂ and 6.0 NH per nm²", "note": "1s of surface N bonded to H and Si, and to Zr of the species; its sort is unchecked against measurements", "r²SCAN": -0.26, "HSE06": -0.24, "PBEsol": -0.24}], "agreement": {"margin": 0.1, "all methods": {"on_each_member's_sign": {"agree": 2, "disagree": 0}, "on_each_pair's_order": {"agree": 1, "disagree": 0}}, "HSE06 against r²SCAN": {"on_each_member's_sign": {"agree": 2, "disagree": 0}, "on_each_pair's_order": {"agree": 1, "disagree": 0}, "mean_difference": 0.015, "mean_absolute_difference_as_percent_of_the_mean_size": 1.5, "mean_absolute_difference_in_changes_between_members_as_percent_of_their_mean_size": 0.7}, "PBEsol against r²SCAN": {"on_each_member's_sign": {"agree": 2, "disagree": 0}, "on_each_pair's_order": {"agree": 1, "disagree": 0}, "mean_difference": 0.045, "mean_absolute_difference_as_percent_of_the_mean_size": 4.5, "mean_absolute_difference_in_changes_between_members_as_percent_of_their_mean_size": 3.4}}}]}